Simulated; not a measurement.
{"formula": "Na14Mg2S9", "space_group": "P-3", "property": "band gap", "method": {"name": "HSE06, without phonons or spin–orbit coupling, but for the values that name the coupling", "program": "dft", "known_error": "In our tests on 150 semiconductors to which it gave 1 to 4 eV, HSE06 missed the measured gap by 0.3 eV on average, and was up to about 1 eV too narrow in ionic ones."}, "structure": {"cell": {"a": 7.856, "c": 11.057}, "sites": [["Na", "2c", 0, 0, 0.2511], ["Na", "6g", 0.0308, 0.3547, 0.0903], ["Na", "6g", 0.0596, 0.6861, 0.4083], ["Mg", "2d", "1/3", "2/3", 0.7395], ["S", "1a", 0, 0, 0], ["S", "2d", "1/3", "2/3", 0.9637], ["S", "6g", 0.0515, 0.6944, 0.6632]], "relaxed_in": "r²SCAN", "starting_structure": "a calculated one from the Alexandria database"}, "values": {"band_gap_eV": 3.59, "gap_type": "indirect, but nearly direct", "valence_top_at": "A", "conduction_bottom_at": "Γ", "least_direct_gap_eV": 3.61, "least_direct_gap_at": "Γ", "band_gap_with_spin_orbit_eV": 3.57}, "ground_state": {"method": "r²SCAN", "program": "dft", "energy_above_hull_meV_per_atom": 0, "band_gap_eV": 3.12, "magnetic_order": "none"}, "notes_on_the_results": {"notes": ["At their nearest, the two edges' k-points lie 0.28 Å⁻¹ apart.", "The gap with spin–orbit coupling is HSE06's, less the 0.02 eV that the coupling takes from the gap in r²SCAN on this structure."]}, "run_times": {"this_property": ["HSE06 single point with band energies (25 atoms, 12 k-points, bands at 2 k-points): 50 s on 16 vCPUs (Intel Xeon).", "r²SCAN+SOC single point with band energies (25 atoms, 18 k-points, with a search for the band edges over many further k-points): 16 s on 16 vCPUs (Intel Xeon).", "Together these used 18 vCPU-minutes.", "Of these, the runs added for a study of the band edges with spin–orbit coupling (methods run: r²SCAN+SOC) used 4.3 vCPU-minutes.", "A calculation may also rest on runs that weren't added for it."]}}